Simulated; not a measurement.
{"property": "adsorption energy", "adsorbate": "Al(NMe2)3", "adsorbate_name": "tris(dimethylamido)aluminium", "adsorbate_formula": "C6H18AlN3", "surface": "bare Ru(0001)", "series": ["Adsorption of compounds of Al on bare Ru(0001), changing the ligands", "Adsorption of Al(NMe2)3 on the close-packed faces of bare metals, changing the metal", "Adsorption of Al(NMe2)3 on the metals, nitrides and oxides that meet in selective deposition, changing the surface", "Adsorption of Al(NMe2)3 on Ru(0001), changing how the surface is ended"], "definition": "The energy of the slab with one adsorbate, less those of the relaxed clean slab and the free adsorbate, so that a negative one means binding. It has no zero-point, thermal or spin–orbit term.", "method": "Plane-wave PAW DFT, with a dipole correction and Gaussian smearing of 0.2 eV, extrapolated to none. r²SCAN+rVV10 relaxed the slabs at a cutoff of 570 eV with a shifted 2×2 mesh, and their energies are single points with a shifted 3×3 mesh. rev-vdW-DF2 and vdW-DF2 each relaxed the lowest structure and its references again, with no search of its own (so a looser form may be lower in it) and with the slab scaled to its own lattice, at 510 eV (570 for vdW-DF2). The free adsorbate is in a box, at Γ with 0.01 eV of smearing, relaxed from a conformer that the learned potential OrbMol chose. The DFT code's cutoffs are the middle of a smooth edge, and its single points have its search for lower electronic states. The slab's runs have no spin.", "slab": "The slab was cut from the bulk crystal, with 4 atomic layers. The lowest 2 are held at the bulk's places. Its cell has 64 Ru, and one adsorbate on one side, which is 0.99 per nm².", "search": "The learned potential PET-MAD with D3 and another learned potential proposed poses from 240 starts and 48 further moves. DFT took a few steps in 10 trials, and went on to relax 3. The search was for the whole molecule, and didn't look for its reactions, whose products may lie much lower. Starts were put in contact, so a barrier may lie between the gas and a structure here.", "known_errors": "Against 16 measured energies of NH₃ and small organic molecules on Cu, Ag, Au and Pt, r²SCAN+rVV10 failed our check. It missed them by 0.22 eV on average (31% of their mean), always binding too strongly, and changes between like cases by 0.22 eV (42%). The other methods' errors in the energies were 11% in rev-vdW-DF2, 34% in vdW-DF2 and 55% in RPBE (4 cases). None of those adsorbates had Al. Against the RPA on its own structures, on Cu, Ru, Mo and TiN, r²SCAN+rVV10 bound molecules more strongly by 0.42 eV on average (44%, in 38 cases), and atoms and radicals by 0.45 eV (12%, in 17). rev-vdW-DF2 did so by 21% and 13%. In 70 random cases, two searches that were at least as thorough as this one differed by over 0.05 eV in five (by up to 1.2 eV, or about 50%), and in a sixth only one of them found a minimum with the molecule whole. So a lower structure is missed in a few per cent or more. In 25 cases, 1.3 to 2 times the area moved the energy by 0.02 eV on average (1%), and 0.19 at most. On ten metallic faces two more held layers moved CO's and O's energies by 0.06 eV on average (2%), and by 0.13 at most.", "notes": ["The energies count from a single molecule, but its vapour can be largely dimers or larger clusters, from which it would bind less strongly."], "adsorption_energy_eV": {"r²SCAN+rVV10": -3.8, "rev-vdW-DF2": -3.27, "vdW-DF2": -1.91}, "agreement": "The 3 functionals agree on the sign. They span 1.89 eV, or 50% of r²SCAN+rVV10's value.", "log10_of_the_desorption_rate_per_s": {"about": "Only an estimate, which takes the binding energy for the barrier. Its prefactor of 1e16 per second is assumed, and could be off by two or three powers of ten. Each 0.1 eV of error in the energy is about another, and r²SCAN+rVV10 mostly binds too strongly, so the true rate is probably higher, and may lie outside the range. A reaction may come first.", "150 °C": {"r²SCAN+rVV10": -29, "range_over_the_functionals": [-29, -7]}, "300 °C": {"r²SCAN+rVV10": -17, "range_over_the_functionals": [-17, -1]}}, "in_r²SCAN+rVV10": {"geometry": {"about": "A bond here is a distance within 0.4 Å of the sum of two covalent radii, or 0.3 Å with H.", "binding": "Its Al is bonded to 3 Ru of the surface; 3 of its N are each bonded to 1 Ru of the surface.", "bonds_to_the_surface": {"adsorbate Al (which had bonds to 3 N) to surface Ru": {"ang": [2.57, 2.57, 2.57], "bond_index_ICOBI": [0.27, 0.27, 0.27]}, "adsorbate N (which had bonds to 2 C and 1 Al) to surface Ru": {"ang": [2.28, 2.28, 2.29], "bond_index_ICOBI": [0.33, 0.33, 0.33]}}, "height_of_its_lowest_Al_over_the_outermost_Ru_ang": 2.06, "its_most_changed_bonds_free_and_adsorbed_ang": {"Al–N": [[1.777, 1.897], [1.777, 1.897], [1.777, 1.897]], "C–N": [[1.447, 1.468], [1.447, 1.468], [1.447, 1.468], [1.447, 1.468]]}, "largest_move_in_the_slab_but_for_H_ang": {"Ru": 0.16}, "shortest_distance_to_its_periodic_images_ang": 3.36}, "parts_of_the_energy_eV": {"straining_the_slab": 0.41, "straining_the_adsorbate": 1.52, "between_its_periodic_images_without_the_slab": -0.03, "joining_the_two_in_those_shapes": -5.7}, "rVV10's_term_within_the_whole_eV": -1.24, "bader_charges_e": {"net_on_the_adsorbate's_atoms": 0.29, "at_its_closest_bonds_before_and_after": {"adsorbate Al (which had bonds to 3 N)": [2.46, 2.4], "adsorbate N (which had bonds to 2 C and 1 Al)": [-1.51, -1.36], "surface Ru": [-0.06, -0.1]}}, "dipole_of_the_free_adsorbate_debye": 0.0, "work_function_clean_and_covered_eV": [5.15, 3.26], "d_band_centre_of_the_clean_site_from_the_fermi_level_eV": {"Ru": -1.59}, "structure": {"about": "In Å, from the slab's nearest atom, with z along the outward normal.", "cell_ang": [[10.788, 0.0, 0.0], [-5.394, 9.343, 0.0], [0.0, 0.0, 30.0]], "adsorbate": ["Al 1.45 0.84 1.95", "C -0.25 -1.45 2.81", "N -0.18 -0.08 2.27", "C -1.39 0.58 2.78", "H -1.22 -1.90 2.54", "H 0.52 -2.09 2.41", "H -0.19 -1.44 3.91", "H -1.53 1.57 2.35", "H -1.36 0.66 3.88", "H -2.28 0.00 2.51", "C 0.31 3.45 2.81", "N 1.46 2.71 2.27", "C 2.64 3.41 2.79", "H 0.40 4.51 2.53", "H 0.29 3.39 3.91", "H -0.63 3.10 2.41", "H 2.69 3.35 3.88", "H 3.57 3.04 2.36", "H 2.58 4.48 2.51", "C 4.28 0.51 2.81", "N 3.06 -0.11 2.27", "C 3.08 -1.49 2.78", "H 4.45 1.50 2.41", "H 5.15 -0.10 2.52", "H 4.24 0.56 3.90", "H 2.29 -2.10 2.35", "H 3.01 -1.50 3.88", "H 4.04 -1.97 2.50"], "nearest_atoms_of_the_slab": ["Ru 0.00 0.00 0.00", "Ru 1.45 2.51 0.00", "Ru 2.89 0.00 -0.01", "Ru 1.44 -2.32 -0.14", "Ru -1.28 2.41 -0.14", "Ru 4.18 2.41 -0.14", "Ru 4.16 -2.29 -0.13", "Ru -2.62 0.05 -0.13", "Ru 2.80 4.75 -0.13", "Ru 5.51 0.05 -0.13", "Ru 0.09 4.75 -0.13", "Ru -1.27 -2.30 -0.13", "Ru -3.95 2.40 -0.13", "Ru 2.79 -4.62 -0.13", "Ru 5.50 4.72 -0.13", "Ru 6.84 -2.28 -0.12"]}}, "as_the_other_functionals_relaxed_it": {"rev-vdW-DF2": {"lattice_longer_by_percent": 0.5, "bond_from_its_Al_to_Ru_ang": 2.59}, "vdW-DF2": {"lattice_longer_by_percent": 3.6, "bond_from_its_Al_to_Ru_ang": 2.69}}, "orbital_levels_from_the_vacuum_eV": {"about": "An empty level within 1.2 eV of the vacuum is left out.", "r²SCAN+rVV10": {"free_adsorbate": {"highest_filled": -4.85}}}, "runs_below": "They are those on the slab with its adsorbate, and any that ran out of memory. The references' had like inputs, and are left out with their warnings. The first steps were stopped after six on purpose, which the DFT code can call a failure.", "run_times": ["run in the DFT code that needed more memory: 45 s on 8 vCPUs (AMD EPYC).", "relaxations with a learned potential, and not DFT (92 atoms): 121 s on one shared H100.", "search for poses with the learned potential PET-MAD-S 1.6.0 and D3 (92 atoms): 919 s on 16 vCPUs (AMD EPYC).", "r²SCAN+rVV10 first steps from several poses in the DFT code, 3 runs (92 atoms): 762 to 824 s each on 8 vCPUs (AMD EPYC).", "r²SCAN+rVV10 relaxation, 3 runs (92 atoms): 73 to 376 s each on 8 vCPUs (AMD EPYC).", "r²SCAN+rVV10 single point, 2 runs (92 atoms): 324 to 1,021 s each on 8 vCPUs (AMD EPYC).", "rev-vdW-DF2 relaxation (92 atoms): 237 s on 8 vCPUs (AMD EPYC).", "rev-vdW-DF2 single point (92 atoms): 146 s on 8 vCPUs (AMD EPYC).", "vdW-DF2 relaxation (92 atoms): 229 s on 8 vCPUs (AMD EPYC).", "vdW-DF2 single point (92 atoms): 75 s on 16 vCPUs (AMD EPYC)."]}